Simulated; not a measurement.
{"formula": "LaZr2Cu", "space_group": "P4mm", "property": "electric field gradients and quadrupole couplings", "method": {"name": "r²SCAN", "program": "dft", "known_error": "In our tests on 74 crystals, 83 quadrupole couplings of various elements lay typically 10% from the measured ones, and within 25% four times in five, though small ones can be far off."}, "notes": ["The gradients are for atoms at rest. Vzz is the tensor's principal value of largest size. A coupling is the size of eQVzz/h, for the isotope's tabulated quadrupole moment Q (Stone, IAEA, INDC(NDS)-0833, 2021). A site's number counts its element's sites in the structure's order."], "caution": "Some of these results are doubtful; see the notes after them.", "values": {"sites": {"La": {"Vzz_1e21_V_per_m2": -21.6, "asymmetry": 0.0, "isotope": "139La", "quadrupole_coupling_size_MHz": 108, "highest_NQR_line_MHz": 23.1}, "Zr1": {"Vzz_1e21_V_per_m2": 5.94, "asymmetry": 0.0, "isotope": "91Zr", "quadrupole_coupling_size_MHz": 25.3, "highest_NQR_line_MHz": 7.58}, "Zr2": {"Vzz_1e21_V_per_m2": -1.0, "asymmetry": 0.0, "isotope": "91Zr", "quadrupole_coupling_size_MHz": 4.26, "highest_NQR_line_MHz": 1.28}, "Cu": {"Vzz_1e21_V_per_m2": -2.53, "asymmetry": 0.0, "Vzz_axis": "along c", "isotope": "63Cu", "quadrupole_coupling_size_MHz": 13.5, "highest_NQR_line_MHz": 6.73}}}, "structure": {"cell": {"a": 3.319, "c": 8.561}, "sites": [["La", "1a", 0, 0, 0], ["Zr", "1a", 0, 0, 0.428], ["Zr", "1b", 0.5, 0.5, 0.6677], ["Cu", "1b", 0.5, 0.5, 0.2567]], "relaxed_in": "r²SCAN", "starting_structure": "a calculated one from the Alexandria database"}, "ground_state": {"method": "r²SCAN", "program": "dft", "energy_above_hull_meV_per_atom": 80, "magnetic_order": "none"}, "notes_on_the_results": {"notes": ["By Löwdin's projections, Cu's d orbitals hold 9.66 electrons, and dxy + dx²−y² − (dxz + dyz)/2 − dz² is +0.01, with z along the axis of Vzz. These counts move charge from anions to cations, so they compare only between sites with like neighbours, and to about 0.03 electron. A positive imbalance makes Vzz more positive, but uneven p orbitals, which aren't counted, often outweigh it.", "At La, Zr1 and Zr2, a coarser mesh of k-points may change the gradient by up to a quarter, or by 0.04 × 10²¹ V/m² where it is small."]}, "run_times": {"this_property": ["r²SCAN single point with electric field gradients (4 atoms, 10,368 k-points): 22 s on 16 vCPUs (AMD EPYC).", "r²SCAN single point with electric field gradients (4 atoms, 4,332 k-points): 44 s on 4 vCPUs (AMD EPYC).", "r²SCAN single point (4 atoms, 2,250 k-points): 40 s on 4 vCPUs (AMD EPYC).", "Together these used 11 vCPU-minutes."]}}